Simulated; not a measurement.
{"subject": "InGaZnO₄ with B on 25% of the Ga sites (3.1×10²¹ cm⁻³)", "series": ["Dopants on 25% of the Ga sites of InGaZnO₄ (3.1×10²¹ cm⁻³)", "B on Ga in InGaZnO₄"], "host": {"name": "InGaZnO₄", "space_group": "R3m", "conventional_vectors_ang": {"a": [-1.655, 2.867, 0.0], "b": [3.311, 0.0, 0.0], "c": [0.0, 0.0, -25.765]}, "about": "Its lattice was relaxed beforehand in our DFT code, with r²SCAN. It's a crystal with its Ga and Zn in separate layers. Real IGZO has those mixed, and in transistors is mostly amorphous.", "conduction_edge_at": "Γ", "valence_edge_at": "0.33 of the way from Γ to Z"}, "cell": {"about": "One neutral dopant in a periodic cell with the undoped lattice, so the dopants form an ordered array, all of them substitutional, with no pairs, clusters or compensating defects. It doesn't show whether so much can be dissolved, or how much of it would be active in a real sample. In particular, one neutral dopant can't form a negative DX centre by taking another's electron.", "formula": "Zn4In4Ga3O16B", "nearest_dopants_apart_ang": 6.6, "vectors_ang": [[-3.311, 5.734, 0.0], [6.621, 0.0, 0.0], [0.0, -3.823, -8.588]]}, "structure": {"method": "r²SCAN in VASP 6.6.1 (our patched build), on a k-mesh of 4×4×4, shifted off Γ, with our own optimiser. PBEsol first relaxed 6 starts with no symmetry in a cell of 63 atoms: the dopant on its site, with its neighbours moved out or in, with a bond broken in either of two ways, and shaken. r²SCAN then relaxed the lowest few there, each with the symmetry that it nearly had, and the best once more with no symmetry and a bond stretched. The lowest, and up to three others that might be lower at this concentration, were then relaxed in this cell. A form with less symmetry is taken only if it's lower by about 0.03 eV. In r²SCAN, a dopant whose valence differs from the replaced atom's began with a moment, and unless one is given lost it, or was lower without it. A hybrid's own relaxation, which wasn't run, might trap a carrier that this leaves free.", "site": "Ga site, beside 5 O", "point_group": "3m", "keeps_the_site's_symmetry": true, "dopant's_move_ang": 0.34, "bonds_ang": ["O 1.465", "O 1.563", "O 1.563", "O 1.563", "O 3.177"], "the_replaced_atom's_bonds_ang": ["O 1.911", "O 1.911", "O 1.911", "O 1.954", "O 1.971"], "atoms_near_the_dopant_ang": ["B 0.000 0.000 0.000", "O 0.000 0.000 1.465", "O -1.292 0.746 -0.466", "O 1.292 0.746 -0.466", "O 0.000 -1.492 -0.466", "O 0.000 0.000 -3.177", "In -1.658 0.957 2.606", "In 1.658 0.957 2.606", "In 0.000 -1.914 2.606"], "other_forms": [{"energy_over_it_eV": 0.48, "site": "Ga site, beside 5 O", "point_group": "3m", "keeps_the_site's_symmetry": true, "dopant's_move_ang": 0.45, "bonds_ang": ["O 1.502", "O 1.574", "O 1.574", "O 1.574", "O 2.644"]}]}, "lattice_strain": {"method": "r²SCAN in VASP 6.6.1 (our patched build): the doped cell's stress, less the undoped cell's and corrected for the plane waves' cutoff and the forces left on its atoms, over the host's stiffness. This is the strain that would free the cell, to first order, averaged over the dopant's orientations. It includes the free carriers' own effect. The bands below are at the undoped lattice, and the gap's further change is the undoped host's under this strain, in r²SCAN.", "known_error": "Against measured lattices, for 17 dopants in Si, Ge, diamond, GaAs, GaSb and two oxides, the median error in the strain over the dopants' density was 0.25 Å³, or 9%, with every sign right, which passed our check. In those oxides, Nb's in SrTiO₃ was 1% too large, and Sn's in In₂O₃ 37% too small. It has no layered host.", "mean_linear_strain_percent": -0.78, "by_axis_percent": {"across c": -0.827, "along c": -0.685}, "linear_strain_over_the_dopants'_density_ang3": -2.54, "gap's_further_change_eV": 0.088}, "bands": {"method": "Each method is a self-consistent run in VASP 6.6.1 (our patched build) on the structure above, with a Gaussian smearing of 0.08 eV and no spin–orbit coupling. Our own script unfolds its orbitals by projecting them on the host's Bloch states. A doped cell's band edge is where most of the weight of the host's edge state has gone, so the dopant's own states may lie in the gap beyond it. Where the dopant splits degenerate states, an edge or valley is the mean of those that fold onto one k-point of the cell. Changes are from the same cell with no dopant, and an edge's own shift is against the mean potential at the cores of the host's atoms beyond the dopant's neighbours. A share on an atom is that of the weight within all the atoms' spheres. Carriers count as free where over half of their orbital (or 35%, if that gives a whole number of them) lies on the host's few states nearest the edge, or nearly all on its nearest dozen, and the edge itself holds some. Two filled orbitals that share one such state evenly count as one. The plane waves reach 430 eV, with the PAW files B_GW, Ga_d_GW, In_d_GW, O_GW and Zn_GW. Levels are from the doped cell's valence edge, and their ranges are over the k-points that were run. The dopant's own are the states with over a quarter of their weight on it, within the energies that were looked at. For these levels, an edge that isn't well defined is taken as the undoped cell's, aligned by the potential at the cores, or, in a cell with no free carriers or partly filled band, as its lowest empty level, if that is higher.", "known_error": "For 11 isovalent dopants in tetrahedral hosts and In₂O₃, HSE06's change of gap, with the lattice free, always had the measured sign, and a median error of 0.02 eV, or 18% (15 to 34% in the meta-GGAs). It missed our check on the differences between one host's dopants. In our tests on F in ZnO and Al in Si, a cutoff of 620 eV with finer grids moved the meta-GGAs' change of gap, Fermi level and mass by at most 1%. For Al in 54 atoms of Si, a finer k-mesh moved HSE06's by 3%, 1% and under 1%. The array's shape matters. For 147 dopants in two shapes of cell, scaled to one concentration, r²SCAN's change of gap differed by a median of 0.012 eV (28% of it), and for one in ten by over 0.04 eV, or more than its own size. ", "HSE06, a screened hybrid": {"k_mesh": "3×3×3, through Γ", "spin": "It was run without spin.", "outcome": "It gives no free carriers.", "undoped_gap_eV": 2.996, "conduction_edge": {"shift_eV": -0.087, "weight_kept_percent": 81, "on_the_dopant_percent": 2.6, "split_between": [{"shift_eV": -0.087, "weight_percent": 81}, {"shift_eV": 2.517, "weight_percent": 7}]}, "valence_edge": {"note": "It isn't well defined, since the dopant spreads its weight over levels that lie well apart.", "split_between": [{"shift_eV": -0.499, "weight_percent": 7}, {"shift_eV": -0.176, "weight_percent": 20}, {"shift_eV": 0.282, "weight_percent": 41}]}, "gap_between_the_cell's_filled_and_empty_bands_at_the_k_points_run_eV": 2.527, "conduction_band_at_the_level_that_one_electron_for_each_dopant_would_reach": {"slope_over_the_undoped_band's": 0.87, "at_each_pair_of_k_points": [0.87, 0.87], "with_only_the_seven_nearest_put_down_to_the_array": 0.83, "with_the_array's_own_slowing": 0.65, "weight_kept_percent": 53, "on_the_dopant_percent": 3.1, "mostly_in_its_shell": "p", "on_the_replaced_atom_when_undoped_percent": 4.3}, "impurity_bands_in_the_gap": [{"mean_eV": 0.26, "range_eV": [0.13, 0.38], "filled_percent": 100, "on_the_dopant_percent": 0, "on_its_neighbours_percent": 47, "can_hold_electrons": 4}], "energies_looked_at_eV": [-1.2, 6.4]}, "r²SCAN, a meta-GGA": {"k_mesh": "6×6×6, shifted off Γ", "spin": "It was run without spin.", "outcome": "It gives no free carriers.", "undoped_gap_eV": 1.748, "conduction_edge": {"shift_eV": -0.069, "weight_kept_percent": 81, "on_the_dopant_percent": 2.5, "split_between": [{"shift_eV": -0.069, "weight_percent": 81}, {"shift_eV": 2.467, "weight_percent": 7}]}, "valence_edge": {"note": "It isn't well defined, since the dopant spreads its weight over levels that lie well apart.", "split_between": [{"shift_eV": -0.251, "weight_percent": 20}, {"shift_eV": 0.262, "weight_percent": 45}]}, "gap_between_the_cell's_filled_and_empty_bands_at_the_k_points_run_eV": 1.33, "conduction_band_at_the_level_that_one_electron_for_each_dopant_would_reach": {"slope_over_the_undoped_band's": 0.86, "at_each_pair_of_k_points": [0.86, 0.86], "with_only_the_seven_nearest_put_down_to_the_array": 0.82, "with_the_array's_own_slowing": 0.63, "weight_kept_percent": 53, "on_the_dopant_percent": 2.9, "mostly_in_its_shell": "p", "on_the_replaced_atom_when_undoped_percent": 4.3}, "impurity_bands_in_the_gap": [{"mean_eV": 0.2, "range_eV": [0.05, 0.35], "filled_percent": 100, "on_the_dopant_percent": 0, "on_its_neighbours_percent": 42, "can_hold_electrons": 4}], "energies_looked_at_eV": [-1.1, 5.2]}, "TASK, a meta-GGA made for band gaps": {"k_mesh": "6×6×6, shifted off Γ", "spin": "It was run without spin.", "outcome": "It gives no free carriers.", "undoped_gap_eV": 2.669, "conduction_edge": {"shift_eV": -0.133, "weight_kept_percent": 79, "on_the_dopant_percent": 2.8, "split_between": [{"shift_eV": -0.133, "weight_percent": 79}, {"shift_eV": 2.38, "weight_percent": 9}]}, "valence_edge": {"note": "It isn't well defined, since the dopant spreads its weight over levels that lie well apart.", "split_between": [{"shift_eV": -0.285, "weight_percent": 20}, {"shift_eV": 0.327, "weight_percent": 45}]}, "gap_between_the_cell's_filled_and_empty_bands_at_the_k_points_run_eV": 2.144, "impurity_bands_in_the_gap": [{"mean_eV": 0.23, "range_eV": [0.11, 0.39], "filled_percent": 100, "on_the_dopant_percent": 0, "on_its_neighbours_percent": 39, "can_hold_electrons": 4}], "energies_looked_at_eV": [-1.2, 6.0]}, "LAK, a meta-GGA made for gaps and bonding": {"k_mesh": "6×6×6, shifted off Γ", "spin": "It was run without spin.", "outcome": "It gives no free carriers.", "undoped_gap_eV": 1.981, "conduction_edge": {"shift_eV": -0.114, "weight_kept_percent": 81, "on_the_dopant_percent": 2.6, "split_between": [{"shift_eV": -0.114, "weight_percent": 81}, {"shift_eV": 2.42, "weight_percent": 8}]}, "valence_edge": {"note": "It isn't well defined, since the dopant spreads its weight over levels that lie well apart.", "split_between": [{"shift_eV": -0.266, "weight_percent": 20}, {"shift_eV": 0.278, "weight_percent": 45}]}, "gap_between_the_cell's_filled_and_empty_bands_at_the_k_points_run_eV": 1.515, "conduction_band_at_the_level_that_one_electron_for_each_dopant_would_reach": {"slope_over_the_undoped_band's": 0.85, "at_each_pair_of_k_points": [0.85, 0.85], "with_only_the_seven_nearest_put_down_to_the_array": 0.82, "with_the_array's_own_slowing": 0.62, "weight_kept_percent": 51, "on_the_dopant_percent": 3.0, "mostly_in_its_shell": "p", "on_the_replaced_atom_when_undoped_percent": 4.5}, "impurity_bands_in_the_gap": [{"mean_eV": 0.2, "range_eV": [0.07, 0.35], "filled_percent": 100, "on_the_dopant_percent": 0, "on_its_neighbours_percent": 41, "can_hold_electrons": 4}], "energies_looked_at_eV": [-1.1, 5.4]}, "agreement": "The methods agree on the number of free carriers."}, "run_times": ["PBEsol relaxation of a doped cell in VASP, 6 runs (63 atoms): 787 to 1,992 s each on 8 vCPUs (AMD EPYC).", "r²SCAN relaxation of a doped cell in VASP, 4 runs (63 atoms): 2,117 to 5,631 s each on 32 vCPUs (AMD EPYC, Intel Xeon).", "r²SCAN relaxation of a doped cell in VASP, 2 runs (28 atoms): 959 to 1,595 s each on 8 vCPUs (AMD EPYC).", "r²SCAN stress of the doped cell in VASP (28 atoms): 614 s on 16 vCPUs (Intel Xeon).", "r²SCAN stress of the undoped cell in VASP (28 atoms): 1,023 s on 16 vCPUs (AMD EPYC).", "r²SCAN bands of the doped cell in VASP (28 atoms): 504 s on 16 vCPUs (AMD EPYC).", "r²SCAN bands of the undoped cell in VASP (28 atoms): 681 s on 16 vCPUs (AMD EPYC).", "TASK bands of the doped cell in VASP (28 atoms): 527 s on 16 vCPUs (Intel Xeon).", "TASK bands of the undoped cell in VASP (28 atoms): 800 s on 16 vCPUs (Intel Xeon).", "LAK bands of the doped cell in VASP (28 atoms): 440 s on 16 vCPUs (Intel Xeon).", "LAK bands of the undoped cell in VASP (28 atoms): 643 s on 16 vCPUs (AMD EPYC).", "HSE06 bands of the doped cell in VASP (28 atoms): 2,187 s on 32 vCPUs (AMD EPYC).", "HSE06 bands of the undoped cell in VASP (28 atoms): 2,366 s on 32 vCPUs (AMD EPYC)."]}